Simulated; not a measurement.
{"title": "A matched pair for the selective deposition of HfO₂: Hf(NMe₂)₄, with no inhibitor, on W(110) and on SiOCH", "precursor": "Hf(NMe₂)₄ [tetrakis(dimethylamido)hafnium]", "series": ["Selective deposition: each precursor, with no inhibitor, on two surfaces. The first is bare W(110), and the second is methylated amorphous SiO₂ (a model of SiOCH), with 2.8 Si–CH₃ and 1.4 OH per nm²", "Selective deposition: Hf(NMe₂)₄ [tetrakis(dimethylamido)hafnium], with no inhibitor, on two surfaces. The first is bare W(110), and the second is each member in turn"], "method": "Plane-wave PAW DFT, on periodic slabs. Learned potentials quenched any glass and proposed the poses and paths, and r²SCAN+rVV10 refined the lowest, so it gives the structures, bond lengths and charges. The other functionals' energies are single points on those structures, with hybrids only where the slab has a gap. A lower pose or path may exist, and only a few sorts of first reaction were searched.", "known_errors": "Such calculations failed our test of whether they predict a measured selectivity. A kinetic rule, which we fixed beforehand, turned their energies into a call of growth on one surface, on the other, or with no selectivity. It was right for 22 of 50 published cases (44%), where always saying “no selectivity” is right for 25. Of the 25 selective cases it got 6 and had 3 backwards, and it called 9 of the other 25 selective. Where all the functionals agreed it was right for 19 of 38. On 24 further cases it got 11, as does that same guess. This tests the slabs, the energies and that rule together, and says nothing of any one energy's accuracy. The simpler comparisons of rates that are given here weren't tested themselves, and neither they nor the methods' agreement should be read as a forecast of whether or where a film grows. Each surface is one small, ideal patch, which is taken to stay as it is. A rate is that of the most reactive site that was found, however scarce, so a face with few such sites can seem as reactive as one with many. Steps, grain boundaries, dirt, later reactions, the precursor's decomposition in the gas and the growth of nuclei are left out, so a ratio of first steps' rates isn't a film's selectivity. This method's transition states missed our check against measurements: r²SCAN+rVV10 put 18 of 19, mostly of small molecules on silicon and metals, lower against the gas than experiments do, and was off by 0.38 eV on average (76% of their mean size, or 3.7 decades in a rate at 250 °C), and rev-vdW-DF2 by 0.30 eV (59%). A second check judged r²SCAN+rVV10's mean errors by pass marks that we fixed beforehand. Its measurements are mostly of small molecules, and its desorptions mostly of weakly bound ones, near 200 K. The 55 free-energy barriers to desorption from metals were 22% off, mostly too high, which passes, but is no better than guessing one value for all (rev-vdW-DF2 was 30% off, mostly too low, and misses). Without Au and Ag r²SCAN+rVV10's error is 32%, which would miss. The 31 on bare oxides and graphite were 18% off, which passes (rev-vdW-DF2 was 29% off, and misses). The 20 prefactors of desorption were 1.5 decades off, mostly too high, which only just passes, but is no better than guessing one value for all. The 16 free-energy barriers to a first reaction on metals were 26% off, mostly too low, which misses (rev-vdW-DF2 was 26% off, mostly too low, and misses). The 14 free-energy barriers to a layer's decomposition on metals were 51% off, mostly too high, which misses, and is no better than guessing one value for all (rev-vdW-DF2 was 50% off, and misses). The worst was four times too high, in a perfect layer that left its fragments no free site, and 3 more layers gave no value. The 10 chances that a precursor reacts at a collision were 4.2 decades off, too high in 8, which misses, and is no better than guessing one value for all (rev-vdW-DF2 was 4.0 decades off, too high in 8, and misses). About half of those references are our estimates from the dose that saturates a face, whereas the calculation is for its best site. The 12 chances that H₂ or CH₄ reacts at a collision with a metal were 1.6 decades off, too high in 12, which passes (rev-vdW-DF2 was 1.0 decades off, too high in 10, and passes). The 43 full layers' densities were 27% off, which misses. On metals the outcome was right for 42 of 43 molecules that react on heating, and 18 of 27 that leave whole, which misses. Another 5 of its slowest cases hadn't ended. No rate was checked for a precursor of Mo, Ru or Hf, on a native oxide, or for any precursor on a layer. The SiOCH slab may not be in its lowest form. ", "definitions": "Energies are electronic ones, in eV, with no zero-point term. A binding energy, a top and a reaction energy count from the surface and the molecule apart, and are negative where they lie lower. A reaction's top is its highest saddle, or what stands in for one, and its products may lie higher still. Its barrier is that top above the whole molecule's bound state, as it's given. No barrier was searched between that state and the gas or a path's start, so the desorption barrier is taken as the binding's size. A reaction's values are those of the site where its path was followed, and its product may lie lower at another. A table of the fastest reaction's rates takes each method's own fastest at each temperature. A star marks what is bound to the surface, and ·H a molecule or ligand that has taken up a hydrogen.", "rates": {"about": "Rates are by transition-state theory, from each named method's energies on r²SCAN+rVV10's structures, with a value for each temperature. The spread is the range of the methods' logarithms. rev-vdW-DF2 and optB88-vdW are close kin, so their agreement shows little. Gases are ideal, with their translation, rigid rotation, symmetry number and spin. Calculated vibrations are r²SCAN+rVV10's harmonic ones, of the whole molecule and of the surface's light atoms that it engages. A small imaginary one counts as real, and any under 50 cm⁻¹ is raised to that. Estimated vibrations come from a rule of ours, which turns a gas's rigid motions into soft vibrations and is fitted to calculated ones, so their prefactors are only typical ones. On 919 calculated states, most of them outside that fit, it misses the free energy's thermal part by 12% on average (about 13-fold in a rate at 280 °C), and by far more with bulky ligands, so it's shifted to match a like calculated state where there is one. Every site is taken to cover 0.2 nm², to match the calculated one, to ignore its neighbours and to trap each molecule that strikes it while it's empty. Desorption follows from that by detailed balance. “At once” marks a constant over kT/h, about 10¹³ s⁻¹, where this theory fails and no spread is given. A reaction's rate is how fast an unreacted site is converted for good, if that were its only reaction. A product can fall back until its by-product leaves, or until a further step uses it up, which is assumed to take a second. Only the time that a site spends unreacted is counted, so a rate can exceed that step's. A reaction with no barrier, whose product lies below the bound molecule, is taken straight from the gas, with no wait as that molecule, so its rate is an upper limit. An H atom that splits off an arriving molecule on a metal is assumed not to return. The rate includes the wait for a molecule, so it can't exceed the collisions, and methods that all reach that limit may still differ on the barrier. Tunnelling, other conformers and a weakly bound molecule's free gliding are left out, so the spread isn't the whole error. These are single steps on an ideal face, and not rates of growth.", "celsius": [150, 250, 350], "pressures_Pa": {"precursor": 10}}, "surfaces": {"W(110)": {"is": "bare W(110)", "work_function_eV": {"r²SCAN+rVV10": 4.99}}, "SiOCH": {"is": "methylated amorphous SiO₂ (a model of SiOCH), with 2.8 Si–CH₃ and 1.4 OH per nm²", "note": "This is one patch of 1.5 nm² of one glass, whose sites differ from each other and from other patches'. It has strained small rings, and hollows about 5 Å deep. Its methyls are all on top, where a real low-k film also has them inside, and often pores.", "slab's_band_edges_from_the_vacuum_eV": {"r²SCAN+rVV10": {"highest_filled": -7.73, "lowest_empty": -1.43}, "HSE06-D3(BJ)": {"highest_filled": -8.57, "lowest_empty": -1.24}}}}, "precursor_on_the_clean_surfaces": {"W(110)": {"cell": "1.13 nm², 64 atoms before the gas, 3×3 k-points and 510 eV", "whole_molecule": {"held_by": "3 bonds between its Hf and the face's W and 3 bonds between its N and the face's W", "shortest_distances_Å": {"its Hf to the face's W": 2.97, "its N to the face's W": 2.3}, "its_most_stretched_bond": "Hf–N, by 7%", "bader_charge_of_the_bound_molecule_e": -0.37, "binding_energy_eV": {"r²SCAN+rVV10": -4.02, "rev-vdW-DF2": -3.41, "optB88-vdW": -3.36, "spread": "0.66 eV (16%)"}, "vibrations": "calculated", "desorption": {"log10_prefactor_per_second_at_250_C": 23.8, "log10_rate_constant_per_second": {"r²SCAN+rVV10": [-23.7, -14.6, -8.5], "rev-vdW-DF2": [-16.6, -8.8, -3.6], "optB88-vdW": [-15.9, -8.3, -3.2], "spread": [7.8, 6.3, 5.3]}}}, "fastest_reaction_by_r²SCAN+rVV10_at_250_C": {"equation": "Hf(NMe₂)₄ → C₈H₂₃HfN₄* + H*, by C–H scission", "sort": "scission of one of its C–H bonds", "lengths_at_its_top_Å": {"C–H, parting": 1.48}, "bader_charge_of_the_gas's_atoms_at_its_end_e": -1.24, "barrier_eV": {"r²SCAN+rVV10": 0.4, "rev-vdW-DF2": 0.37, "optB88-vdW": 0.44, "spread": "0.07 eV (18%)"}, "top_eV": {"r²SCAN+rVV10": -3.62, "rev-vdW-DF2": -3.04, "optB88-vdW": -2.92, "spread": "0.70 eV (19%)"}, "reaction_energy_eV": {"r²SCAN+rVV10": -4.89, "rev-vdW-DF2": -4.13, "optB88-vdW": -3.96, "spread": "0.93 eV (19%)"}, "vibrations": "calculated", "log10_prefactor_per_second_at_250_C": 13.2}, "log10_rate_of_the_fastest_reaction_per_site_per_second": {"r²SCAN+rVV10": [4.1, 4.1, 4.0], "rev-vdW-DF2": [4.1, 4.1, 4.0], "optB88-vdW": [4.1, 4.1, 4.0], "spread": [0.0, 0.0, 0.0]}, "other_reactions": [{"equation": "Hf(NMe₂)₄ → Hf(NMe₂)₃* + NMe₂*", "doubts": ["Some of these results are doubtful; see the notes after them."], "r²SCAN+rVV10": {"top_eV": -3.58, "reaction_energy_eV": -4.24}, "notes_on_the_results": {"doubts": ["At 250 °C its product mostly falls back.", "One of its bonds parts where no saddle was located, so its saddle is that of another stage."]}}]}, "SiOCH": {"cell": "1.45 nm², 109 atoms before the gas, 1×1 k-points and 540 eV", "whole_molecule": {"held_by": "1 bond between its Hf and the face's O and 1 bond between its N and the face's Si", "shortest_distances_Å": {"its Hf to the face's O": 2.18, "its N to the face's Si": 1.95}, "its_most_stretched_bond": "Hf–N, by 14%", "bader_charge_of_the_bound_molecule_e": 0.03, "binding_energy_eV": {"r²SCAN+rVV10": -1.24, "rev-vdW-DF2": -1.01, "optB88-vdW": -1.37, "HSE06-D3(BJ)": -1.23, "ωB97M-V": -1.37, "spread": "0.36 eV (29%)"}, "vibrations": "calculated", "desorption": {"log10_prefactor_per_second_at_250_C": 22.2, "log10_rate_constant_per_second": {"r²SCAN+rVV10": [9.4, 11.9, "at once"], "rev-vdW-DF2": [12.1, "at once", "at once"], "optB88-vdW": [7.8, 10.5, 12.4], "HSE06-D3(BJ)": [9.4, 11.9, "at once"], "ωB97M-V": [7.8, 10.6, 12.5], "spread": [4.3, null, null]}}}, "fastest_reaction_by_r²SCAN+rVV10_at_250_C": {"equation": "O–H* + Hf(NMe₂)₄ → O–Hf(NMe₂)₃* + HNMe₂", "doubts": ["Some of these results are doubtful; see the notes after them."], "sort": "exchange of its NMe₂ with the face's O–H", "reaction_energy_with_the_by_product_in_the_gas_eV": {"r²SCAN+rVV10": -1.59, "rev-vdW-DF2": -1.5, "optB88-vdW": -1.76, "HSE06-D3(BJ)": -1.75, "ωB97M-V": -1.67, "spread": "0.26 eV (16%)"}, "desorption_barrier_of_the_by_product_eV": {"r²SCAN+rVV10": 0.82, "rev-vdW-DF2": 0.71, "optB88-vdW": 0.85, "HSE06-D3(BJ)": 0.75, "ωB97M-V": 0.87, "spread": "0.16 eV (20%)"}, "vibrations": "calculated", "notes_on_the_results": {"doubts": ["No barrier was found on the path to its product, so its rate is an upper limit."]}}, "log10_rate_of_the_fastest_reaction_per_site_per_second": {"r²SCAN+rVV10": [4.1, 4.1, 4.0], "rev-vdW-DF2": [4.1, 4.1, 4.0], "optB88-vdW": [4.1, 4.1, 4.0], "HSE06-D3(BJ)": [4.1, 4.1, 4.0], "ωB97M-V": [4.1, 4.1, 4.0], "spread": [0.0, 0.0, 0.0]}}}, "comparison": {"about": "These are calculated steps on ideal slabs, and no forecast of whether or where a film grows, even where the methods agree. A rule that we built on such steps called 22 of 50 published cases of selective deposition rightly (44%), where always saying “no selectivity” gets 25. What follows comes from the same states as the rates above. The precursor's uptake is how often an empty site gains it for at least a second. Where the bound molecule stays that long, every collision is assumed to count, less any that a calculated saddle before that state turns back. Otherwise it's the collisions times the chance of its likeliest reaction that leaves its central atom there. It has a range where a product can fall back or carry that atom off, or where the whole molecule, if it ignored its neighbours, would fill most sites but leaves within a second, as the further step that uses that state up takes a second or no time. Where r²SCAN+rVV10 has a by-product leave within that second, its calculated exit is the further step, and gives no range.", "log10_of_the_precursor's_uptake_on_W(110)_over_that_on_SiOCH": {"r²SCAN+rVV10": [0.0, 0.0, 0.0], "rev-vdW-DF2": [0.0, 0.0, 0.0], "optB88-vdW": [0.0, 0.0, 0.0], "spread": [0.0, 0.0, 0.0]}, "at_250_C": "By r²SCAN+rVV10, on W(110) the precursor binds by 4.0 eV and stays, and is assumed to be taken up at every collision, which is an upper limit, as any barrier on its way in is left out. On SiOCH the precursor is taken up by reacting (O–H* + Hf(NMe₂)₄ → O–Hf(NMe₂)₃* + HNMe₂), at about 10^4 s⁻¹. On SiOCH DFT didn't search for a barrier on the way to that path's start, so the rate may be too high. Its calculated uptake is within tenfold on the two by all 3 methods. It's over 1 s⁻¹ on both by all 3 methods."}, "run_times": {"about": "Measured hours of all the calculations that this pair draws on, most of which other records share. A card is a GPU.", "programs": ["dft", "dft", "PET-MAD-S 1.6.0", "simple-dftd3 1.7"], "r²SCAN+rVV10": {"core_hours": 348.18}, "rev-vdW-DF2": {"core_hours": 15.91}, "optB88-vdW": {"core_hours": 14.3}, "HSE06-D3(BJ)": {"core_hours": 0.04, "card_hours": 0.02}, "ωB97M-V": {"core_hours": 0.2, "card_hours": 0.05}, "searches, and other runs": {"core_hours": 78.69, "card_hours": 0.05}}}